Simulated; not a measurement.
{"formula": "CeRuIn5", "space_group": "P4/mmm", "property": "Bader charges", "method": {"name": "r²SCAN, with Bader's analysis of the density", "program": "our DFT code", "known_error": "In our tests on over 100 crystals, our DFT code's and VASP's mean charges of an element differed by 0.01 e in the median, and by about 0.3 e at most, in perchlorates, where our DFT code's match a calculation with all the electrons."}, "notes": ["Sites are numbered by element in the order of the structure's list, and are given only where an element's atoms differ by 0.05 e or more.", "A Bader charge is not an oxidation state: in a salt it's usually smaller, and in an alloy it also counts how the atoms share the space.", "Our own script averages the atoms' charges, and gives any maximum of the density on a bond between two like atoms of a non-metal or metalloid to those atoms.", "Electrons between the atoms, as in an electride, count as an atom's unless the density has a maximum there.", "The remaining notes are on the crystal's structure and ground state.", "r²SCAN leaves the 4f electron of trivalent Ce at the Fermi level, which can make an insulator a metal. A partly filled 4f shell has several states in r²SCAN, and a calculation can end in one that is up to 0.1 eV per atom above the lowest.", "r²SCAN can give a metal moments that are too large, or that the real one lacks, and can choose the wrong order."], "structure": {"cell": {"a": 4.674, "c": 7.585}, "sites": [["Ce", "1a", 0, 0, 0], ["Ru", "1b", 0, 0, 0.5], ["In", "1c", 0.5, 0.5, 0], ["In", "4i", 0, 0.5, 0.3068]], "relaxed_in": "r²SCAN", "starting_structure": "a calculated one, made by putting other elements into a structure from the Materials Project or the Crystallography Open Database and relaxing it with the learned potential PET-OMat"}, "values": {"mean_charges_e": {"Ce": 1.22, "Ru": -0.9, "In": -0.06}, "charges_of_unlike_sites_e": {"In1": -0.49, "In2": 0.04}, "mean_basin_volumes_Å3": {"Ce": 22.1, "Ru": 21.9, "In": 24.3}}, "ground_state": {"method": "r²SCAN", "program": "our DFT code", "energy_above_hull_meV_per_atom": 2, "magnetic_order": "antiferromagnetic"}, "run_times": {"this_property": ["Our DFT code, r²SCAN single point with Bader charges (14 atoms, 256 k-points, spin-polarised): 44 s on 16 vCPUs (Intel Xeon)."]}}